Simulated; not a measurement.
{"formula": "CeNi4Al", "space_group": "Cmmm", "property": "magnetic ground state among collinear orders", "method": {"name": "r²SCAN", "program": "dft", "known_error": "On compounds of Ce, Yb and the actinides in our tests, it told rightly whether a magnet has a net moment or is an antiferromagnet in 29 of 41, and gave moments to 30 of 43 that have no magnetic order. Its competing phases and elements may have used any of our builds. Put on one zero, their energies agreed within 0.13 meV per atom in nine of ten, but about one magnetic run in fifty ended in another state."}, "notes": ["The moments are spins alone, and a site's is that within a sphere whose radius is about 0.4 of its atom's shortest bond.", "A label such as Ni2 counts that element's sites, in the structure's order.", "The polarisation is averaged over about 0.1 eV.", "r²SCAN leaves the 4f electron of trivalent Ce at the Fermi level, which can make an insulator a metal. A partly filled 4f shell has several states in r²SCAN, and a calculation can end in one that is up to 0.1 eV per atom above the lowest.", "The moment on Ce is the spin alone, without the orbital moment, which opposes the spin and is usually larger."], "caution": "Some of these results are doubtful; see the notes after them.", "values": {"magnetic_order": "ferromagnetic", "kind_of_order_is_decided_in_this_method": false, "net_moment_μB_per_formula_unit": 0.35, "magnetisation_T": 0.049, "site_moments_μB": {"Ce": 0.34, "Ni2": -0.03}, "spin_polarisation_at_fermi_level_percent": 39, "list_of_orders": [{"order": "parallel spins", "energy_meV_per_magnetic_atom": 0}, {"order": "spins opposed in all of the Ce–Ce pairs at 4.05 Å and none at 4.84 Å", "energy_meV_per_magnetic_atom": 0.7}, {"order": "parallel spins on Ce with the smaller Ce opposed (0.3 μB on only half of the Ce)", "energy_meV_per_magnetic_atom": 0.8}, {"order": "no moments", "energy_meV_per_magnetic_atom": 1.0}]}, "structure": {"cell": {"a": 5.024, "b": 8.282, "c": 4.048}, "sites": [["Ce", "2a", 0, 0, 0], ["Ni", "4f", 0.25, 0.25, 0.5], ["Ni", "4i", 0, 0.3281, 0], ["Al", "2c", 0.5, 0, 0.5]], "relaxed_in": "r²SCAN", "starting_structure": "a calculated one from the Materials Project"}, "ground_state": {"method": "r²SCAN", "program": "dft", "energy_above_hull_meV_per_atom": 0}, "notes_on_the_results": {"notes": ["By their coarse meshes of k-points, the list's energies can be several meV off.", "The magnetic order is undecided, since the lowest states are too close to rank with confidence. One of them has opposed spins and no net moment, and the values are for another. DFT often gives a metal weak moments that the real one lacks, so this one's may not be real.", "This is the lowest state found from seven collinear starts. The list's distances and energies, per Ce, are from rougher runs with fewer k-points, on the structure relaxed from parallel spins. With the full k-points, and relaxed only where that promised a gain, the best other state lies 0.8 meV per Ce higher."]}}